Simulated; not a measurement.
{"formula": "ZnSiO3", "space_group": "R-3", "property": "barrier to an ion's migration", "of": {"ion": "Zn", "charge": 2, "mechanism": "interstitial", "path": "the easiest"}, "method": {"name": "r²SCAN in a supercell, on paths from nudged elastic bands in the learned potential PET-MAD", "program": "The DFT code, with UPET 0.3.1 and ASE 3.30 for the paths", "known_error": "For insulators' own interstitials we have compared only four barriers with measurements, and plain r²SCAN was 0.2 to 0.4 eV too low for F in three fluorites, and 0.06 for Ag in AgBr; the highest of those barriers is about 1.0 eV."}, "notes": ["The barrier is the least energy, above the lowest form of one isolated interstitial, at which the hops that were found join into an endless path. The energy to make the interstitial, its binding to other defects, and zero-point motion are left out.", "The supercell has 80 atoms and repeats every 9.5 Å, with the crystal's lattice held. The interstitial is made by adding Zn²⁺, against a uniform background charge, so no polaron goes with it.", "The potential's own figures and the hops' lengths come from structures that the learned potential PET-MAD relaxed and DFT didn't. The potential was trained on r²SCAN, and has no notion of charge.", "The search follows a limited number of forms and hops, and can miss a lower path.", "Fixed settings of the search for hops, unless a run says otherwise: BFGS relaxes the defect's forms to 0.015 eV/Å or for 150 steps, whichever comes first. Each hop is first relaxed halfway along, in up to 5 of the roomiest ways past the atoms in between. Only hops that may bear on a barrier, and a few more, get a band, by one of those ways. Another way gets one only if its middle lies below that band's top, so a lower way can be missed. A band starts with 5 to 9 images between its ends, and has springs of 1 eV/Å² and the improved tangent. FIRE moves it to 0.3 eV/Å or for 25 steps, and then, with its top image climbing and looser limits for the others, to 0.04 eV/Å or for 80 steps. A band that passes a resting place is split there. A top image that hasn't settled is then moved on its own, by BFGS. A hop is given up if its ends relax to other places, if over 0.12 eV/Å is left on its top image, or if an atom jumps over 2.2 Å between images. In a larger cell BFGS relaxes each form and saddle to 0.01 eV/Å or for 110 steps, with a saddle kept from moving along its unstable mode, or along its band if none is found. It counts as lost there if its fastest atom's distance to one of its 4 nearest neighbours changes by over 0.3 Å. Any band still running 120 minutes into the search is stopped, and so is any relaxation at 180 minutes.", "Fixed settings of the denser bands in PET-MAD: up to 12 hops that still have no saddle, and may decide the easiest path or the barrier that was asked for, get such bands from two starts, and keep the lower. Those have 7 to 35 images between their ends, whatever number the run has set, and springs of 5 eV/Å². FIRE moves them whole for up to 250 steps, and only then do their top images climb, by BFGS. They are given up 220 minutes into the search, and in this potential the search's other two limits on time are 180 minutes longer than usual.", "Fixed settings of DFT's correction of a hop: it takes up to 10 quasi-Newton steps, which start from the potential's force constants and move no atom over 0.2 Å. They end once the next is predicted to change the energy by under 0.02 eV, or 0.06 after the last that is allowed, and that change is added. A saddle whose first forces reach 0.15 eV/Å (rms) is also tested by a step off it, if any step is left.", "The remaining notes are on the crystal's structure and ground state.", "The gap in r²SCAN is typically 20 to 30% too narrow, by our tests."], "caution": "Some of these results are doubtful; see the notes after them.", "values": {"barrier_eV": 1.85, "path_crosses_the_crystal": "in all three directions", "hops_calculated_in_DFT": [{"between": "two like interstitial sites", "length_Å": 4.75, "direction": "along a", "saddle_above_the_lowest_form_eV": 1.85}, {"between": "two like interstitial sites", "atoms_move_by_Å": [2.78, 2.78], "saddle_above_the_lowest_form_eV": 1.86}, {"between": "two like interstitial sites", "length_Å": 5.35, "direction": "along ⟨−1 1 1⟩", "saddle_above_the_lowest_form_eV": 1.91}, {"between": "two like interstitial sites", "atoms_move_in_step": false, "atoms_move_by_Å": [4.94, 2.78], "saddle_above_the_lowest_form_eV": 1.92}, {"between": "two like interstitial sites", "atoms_move_in_step": false, "atoms_move_by_Å": [4.94, 2.78], "saddle_above_the_lowest_form_eV": 1.92}, {"between": "two like interstitial sites", "atoms_move_in_step": false, "atoms_move_by_Å": [5.07, 2.78], "saddle_above_the_lowest_form_eV": 1.92}, {"between": "two like interstitial sites", "atoms_move_in_step": false, "atoms_move_by_Å": [4.94, 2.78], "saddle_above_the_lowest_form_eV": 1.93}], "neighbours_of_the_moving_ion": {"at_the_limiting_saddle": "4 O at 1.77 to 2.04 Å and 2 Zn at 2.33 to 2.43 Å", "nearest_other_atom_there": "Si at 2.66 Å", "nearest_O_there_had_they_not_moved": "1.55 to 2.13 Å"}, "by_the_learned_potential_alone": {"barrier_without_size_correction_eV": 1.84, "energies_along_the_limiting_hop_without_size_correction_eV": [0.0, 0.55, 1.51, 1.83, 1.76, 1.83, 1.72, 1.84, 1.44, 0.49, 0.0], "limiting_hop_bows_by_Å": 0.3}}, "structure": {"cell": {"a": 4.748, "c": 13.774}, "sites": [["Zn", "6c", 0, 0, 0.132], ["Si", "6c", 0, 0, 0.3397], ["O", "18f", 0.0091, 0.3816, 0.9281]], "relaxed_in": "r²SCAN", "starting_structure": "a calculated one from the Open Quantum Materials Database"}, "ground_state": {"method": "r²SCAN", "program": "dft", "energy_above_hull_meV_per_atom": 115, "magnetic_order": "none"}, "notes_on_the_results": {"notes": ["The barrier in all three directions came out 0.06 eV below that of the easiest path, which can't be so. The two calculations each had a search of their own, and differ in their size corrections or in the hops that they took to DFT, so both are that unsure.", "As the potential relaxes it in this supercell, without DFT, the interstitial is at (0.33, 0.67, 0.17), with 6 O at 2.03 Å and 2 Si at 2.46 Å.", "For the interstitial, DFT's energy is that of a structure which the potential relaxed and DFT didn't, since DFT's forces on it were already small.", "The barrier isn't corrected for the strain between the defect and its periodic copies, which is often worth 0.1 eV. The potential's correction, from a cell of 320 atoms (14.3 Å), wasn't applied, since not every form and saddle could be followed into that cell. By a sum over point charges, the charge's interaction with its copies makes the barrier too high by about 0.5 eV divided by the static permittivity, which wasn't calculated.", "In the potential, and before any correction for the cell's size, the limiting hop has a resting place on the way, 0.12 eV below the saddle.", "On the potential's interstitial and saddle, r²SCAN found forces of 0.12 eV/Å (rms). Relaxing the saddle in r²SCAN moved atoms by up to 0.09 Å. That took 1 step for the saddle.", "Of 8 candidate hops, the potential has a finished band for 7. Those with no finished band include one in which 2 atoms move, by 5.50 and 5.07 Å, whose roughly relaxed middle lies at 3.22 eV.", "Joining hops into one network in all three directions takes 1.79 eV with a size correction, by a calculation that rests partly on structures which only the potential relaxed.", "In the supercell the potential has 1.84 eV for the saddle that limits its own easiest path, and on the same structures, with no atom moved, a second potential, PET-OMat, has 1.93 eV.", "The remaining notes are on the crystal's structure and ground state.", "Another structure of this formula, a measured one (COD 2106565) in space group C2/c, lies 88 meV per atom below the crystal."]}, "run_times": {"this_property": ["The learned potential PET-MAD, relaxations and nudged elastic bands for an interstitial's hops, then single points of the smaller cell in PET-OMat (81 atoms, at least 7 paths, minima and saddles relaxed again with 321 atoms): 3.8 h on 16 vCPUs (AMD EPYC).", "The learned potential PET-MAD, finite-difference Hessian to precondition DFT's steps, 8 runs (81 atoms): 59 s to 1.7 min each on 4 vCPUs, summing to 10 min.", "r²SCAN single point, 20 runs (81 atoms, 1 k-point, charged cell): 11 to 17 s each on 4 vCPUs (AMD EPYC), summing to 4.8 min.", "Together these used 62 vCPU-hours."]}}